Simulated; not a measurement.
{"formula": "NbBr3", "space_group": "P-1", "property": "relaxed structure and formation energy", "method": {"name": "r²SCAN+rVV10", "program": "dft", "known_error": "On layered crystals in our tests, it missed measured formation enthalpies by 0.08 eV per atom and volumes by 1.9% on average. Its competing phases and elements may have used any of our builds. Put on one zero, their energies agreed within 0.13 meV per atom in nine of ten, but about one magnetic run in fifty ended in another state."}, "notes": ["A learned potential took the relaxation's first steps, and DFT finished it. No distortion of lower symmetry was looked for, except any that an order of spins or orbitals brings, so the crystal may be unstable against one.", "The hull is built from a list of measured and predicted phases of these elements, in the same method. Most of those were relaxed by a learned potential and then loosely by DFT, which in a few left the potential's cell as it was.", "In our tests the cohesive energies of 22 transition metals missed by 0.4 eV per atom on average, and a compound carries its elements' errors in proportion.", "A label such as Br1 counts that element's sites, in the structure's order.", "The formation energy is relative to bcc Nb and solid Br₂."], "caution": "Some of these results are doubtful; see the notes after them.", "structure": {"cell": {"a": 6.131, "b": 6.136, "c": 7.188, "alpha": 69.07, "beta": 66.68, "gamma": 64.1}, "sites": [["Nb", "2i", 0.1285, 0.1284, 0.0003], ["Br", "2i", 0.0742, 0.75, 0.2872], ["Br", "2i", 0.2411, 0.5624, 0.7796], ["Br", "2i", 0.4276, 0.1007, 0.2228]], "relaxed_in": "r²SCAN+rVV10", "before_relaxation": {"source": "a calculated one from the Alexandria database", "space_group": "P-1", "cell": {"a": 6.211, "b": 6.215, "c": 7.674, "alpha": 70.62, "beta": 68.25, "gamma": 64.37}, "sites": [["Nb", "2i", 0.1292, 0.1289, 0], ["Br", "2i", 0.073, 0.7636, 0.2699], ["Br", "2i", 0.2303, 0.558, 0.7967], ["Br", "2i", 0.4348, 0.1058, 0.204]]}}, "values": {"formation_energy_eV_per_atom": -1.049, "energy_above_hull_meV_per_atom": 53, "cohesive_energy_eV_per_atom": 3.85, "band_gap_eV": 0.39, "gap_is_direct": true, "least_direct_gap_eV": 0.39, "density_g_per_cm3": 5.07, "volume_Å3_per_atom": 27.22, "magnetic_order": "none", "dimensions_of_bonding": 2, "is_polar": false, "nearest_neighbours_Å": {"Nb–Br": 2.54}, "neighbours": {"Nb": "6 Br at 2.54 to 2.79 Å and 1 Nb at 2.67 Å [NbBr₆ octahedron, angles 81 to 117°]", "Br1": "2 Nb at 2.54 and 2.55 Å (63° apart)", "Br2": "2 Nb at 2.61 and 2.79 Å (99° apart)", "Br3": "2 Nb at 2.60 and 2.79 Å (99° apart)"}, "lowest_mixture_of_other_formulas": [{"formula": "Nb3Br8", "space_group": "R-3m", "share_of_atoms": 0.688, "formation_energy_eV_per_atom": -1.123, "structure_is_from": "the Materials Project"}, {"formula": "NbBr4", "space_group": "C2/m", "share_of_atoms": 0.312, "formation_energy_eV_per_atom": -1.057, "structure_is_from": "the Materials Project"}], "energy_above_that_mixture_meV_per_atom": 53}, "notes_on_the_results": {"notes": ["With a gap as narrow as this crystal's, r²SCAN+rVV10 can put the wrong valley lowest, as it does in Ge.", "Through its 6 Br, Nb shares edges with 3 Nb.", "The strongest bonds, judged by their lengths, form layers, and the shortest contact between those is Br–Br at 3.62 Å.", "Another structure of this formula, one built by analogy with a form of NbI₃, in space group P6_3/mcm, lies 25 meV per atom above the crystal.", "No lower state came from starting with parallel or opposed spins. The first, coarse run had moments, which died in the relaxation.", "The band gap is direct, at the zone-boundary point k = (0.5, 0.5, 0.5). The valence bands are as high at a point near k = (0.44, 0.44, 0.63), to within 0.01 eV. Here k is in the reciprocal axes of the conventional cell.", "In r²SCAN+rVV10, a gap as narrow as this crystal's is often half the real one, or less."]}, "run_times": {"relaxation_and_ground_state": ["The learned potential PET-MAD, first guess at the structure, which DFT may not use (8 atoms): 14 s on 4 vCPUs (AMD EPYC).", "r²SCAN+rVV10 single point, 2 runs (8 atoms): 8 s (60 k-points, light settings) and 18 s (48 k-points, spin-polarised) on 4 vCPUs (Intel Xeon).", "r²SCAN+rVV10 single point, 2 runs (8 atoms): 7 s (6×6×6 k-mesh) and 13 s (60 k-points, spin-polarised, light settings) on 16 vCPUs (Intel Xeon).", "r²SCAN+rVV10 relaxation, 3 runs (8 atoms): from 9 s (180 k-points, 2 steps) to 32 s (80 k-points, spin-polarised, 9 steps) on 16 vCPUs (Intel Xeon), summing to 61 s.", "r²SCAN+rVV10 single point with band energies, 2 runs (8 atoms, 100 k-points): 3 s (bands at 38 k-points) and 5 s (bands at 301 k-points) on 16 vCPUs (AMD EPYC).", "r²SCAN+rVV10 single point with band energies (8 atoms, 100 k-points, bands at 15 k-points): 12 s on 4 vCPUs (Intel Xeon).", "Together these used 27 vCPU-minutes."]}}